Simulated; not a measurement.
{"formula": "Sc3Ru3Ge2Si", "space_group": "P-62m", "property": "orbital make-up of the electronic states", "method": {"name": "r²SCAN, with Löwdin's projections of the states", "program": "our DFT code", "known_error": "In our tests on 61 crystals, our DFT code and VASP agreed within 0.05 eV on a centre and 1 point on a share nine times in ten, but another choice of orbitals often changes a share by 10 to 60% of itself, and typically moves a centre by 0.1 eV, or by 0.3 for an early metal's d and 0.7 for a metal's p."}, "notes": ["Our DFT code projects the states on free atoms' orbitals, made orthogonal by Löwdin's method, and our own script averages over energy, so counts and shares are approximate.", "A shell's centre is the mean energy of the middle 80% of its filled states, over all its element's atoms, and its marks are the means around their 10% and 90% points. Its count includes its share of the bonds, so a formally empty shell has one too.", "Energies are from the Fermi level, and states are counted down to −12 eV, or −17 for Sc 3d, Ge 4s, Ge 4p and Si 3p. A shell may have gaps between its marks, so its centre is a mean and needn't be a level. Weight in a distant band can pull a mark far out, and the centre too.", "Densities of states are of both spins, and are converged to about 5%, except beside narrow peaks and in dips. Those at the Fermi level are averaged over about 0.1 eV, so beside a steep edge they take in its tail.", "The rest of the states lies in shells that aren't named, such as most elements' outer s, or in no orbital, as between the atoms. Most metals' empty p shells aren't projected on, so their neighbours' counts and shares take in part of that weight.", "The d shell of Sc is wide enough to take in part of the neighbours' states, so its weight in the filled states and at the Fermi level can be too high."], "structure": {"cell": {"a": 6.964, "c": 3.374}, "sites": [["Sc", "3f", 0.3972, 0, 0], ["Ru", "3g", 0.7533, 0, 0.5], ["Ge", "2d", "1/3", "2/3", 0.5], ["Si", "1a", 0, 0, 0]], "relaxed_in": "r²SCAN", "starting_structure": "a calculated one from the Open Quantum Materials Database"}, "values": {"filled_shells": {"Sc 3d": {"electrons_per_atom": 1.9, "centre_eV": -2.43, "lower_mark_eV": -6.5, "upper_mark_eV": -0.8}, "Ru 4d": {"electrons_per_atom": 7.4, "centre_eV": -2.65, "lower_mark_eV": -4.8, "upper_mark_eV": -1.3}, "Ge 4s": {"electrons_per_atom": 1.4, "centre_eV": -9.25, "lower_mark_eV": -10.2, "upper_mark_eV": -6.4}, "Ge 4p": {"electrons_per_atom": 3.1, "centre_eV": -3.07, "lower_mark_eV": -5.0, "upper_mark_eV": -1.0}, "Si 3p": {"electrons_per_atom": 2.7, "centre_eV": -4.3, "lower_mark_eV": -5.7, "upper_mark_eV": -1.5}}, "states_at_the_fermi_level_per_eV_per_atom": 0.24, "mean_states_per_eV_per_atom_in_ranges_from_the_fermi_level": {"−1.5 to 0 eV": 0.53, "−0.3 to 0 eV": 0.15, "0 to 0.3 eV": 0.37, "0 to 1.5 eV": 0.6}, "shares_at_the_fermi_level_percent": {"Ru 4d": 44, "Sc 3d": 32, "Ge 4p": 15, "Si 3p": 2, "Ge 4s": 1, "the rest": 6}, "states_at_the_fermi_level_per_eV_per_atom_of_its_element": {"Sc 3d": 0.23, "Ru 4d": 0.32, "Ge 4s": 0.007, "Ge 4p": 0.16, "Si 3p": 0.051}}, "ground_state": {"method": "r²SCAN", "program": "our DFT code", "energy_above_hull_meV_per_atom": 0, "magnetic_order": "none"}, "notes_on_the_results": {"notes": ["Within 1.5 eV of the Fermi level the density of states, per eV and atom and averaged over about 0.1 eV, is highest (1.27) at the lower end of that range. Within 1.5 eV of the Fermi level it is lowest (0.14) at −0.20 eV."]}, "run_times": {"this_property": ["Our DFT code, r²SCAN single point with density of states (9 atoms, 396 k-points, 2,299-point k-mesh for the density of states): 69 s on 4 vCPUs (AMD EPYC)."]}}